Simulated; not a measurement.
{"formula": "SiO2", "space_group": "Cc", "property": "spontaneous polarisation and its reversal", "method": {"name": "r²SCAN, by the Berry phase along a path from a relaxed non-polar structure, at 0 K", "program": "The DFT code, with our own scripts for that structure, the path, the branch and the barrier", "known_error": "No measurement tests this route's polarisation, but those of 22 ferroelectric phases were typically 28% from the measured ones in our tests."}, "notes": ["The polarisation by this route is the change from the reference, a non-polar structure halfway to the reversed crystal, on the one branch that the Berry phase follows over 7 points of a path from there to the crystal, which are interpolated and not relaxed. It is the charge that this route carries, and one that moves other atoms, or turns whole molecules, can give another size or the opposite sign.", "The components add as vectors along the cell's oblique axes, and so aren't projections.", "The reference was relaxed with its symmetry held, and is given with its own axes, origin and order of sites.", "The ideal field comes from the path's steepest slope of the energy against the polarisation, with the whole crystal turning over at once. Real crystals switch at far lower fields, by moving the walls between domains, if they don't break down first.", "Of six far references that were found, DFT was given only the two that a learned potential, PET-OMat, chose after relaxing each itself. No value here is the potential's.", "Beside a near reference, a far one is taken for the top of the polar well only where a firm path with a low barrier leads to it.", "The remaining notes are on the crystal's structure and ground state.", "The gap in r²SCAN is typically 20 to 30% too narrow, by our tests."], "caution": "Some of these results are doubtful; see the notes after them.", "values": {"spontaneous_polarisation_μC_per_cm2": null, "switching_barrier_upper_bound_meV_per_atom": 425, "polar_well_depth_upper_bound_meV_per_atom": 136, "ideal_switching_field_upper_bound_MV_per_cm": 627, "polarisation_by_this_route_μC_per_cm2": 22.3, "its_components_along_the_axes_μC_per_cm2": {"a": -22.3, "c": 0.0}, "quanta_between_branches_μC_per_cm2": {"a": 45.0, "c": 73.7}, "shifts_along_the_polarisation_Å": {"Si1": -0.02, "Si2": 0.33, "O1": -0.27, "O2": -0.08, "O3": 0.0, "O4": 0.35}, "reference_band_gap_eV": 5.86, "reference_energy_above_the_crystal_meV_per_atom": 136, "reference_structure": {"space_group": "P-1", "cell": {"a": 5.059, "b": 5.22, "c": 8.529, "alpha": 86.04, "beta": 88.12, "gamma": 61.51}, "sites": [["Si", "2i", 0.3131, 0.9586, 0.5666], ["Si", "2i", 0.3354, 0.8343, 0.9359], ["O", "1a", 0, 0, 0], ["O", "1b", 0, 0, 0.5], ["O", "1d", 0.5, 0, 0], ["O", "1e", 0.5, 0.5, 0], ["O", "2i", 0.3382, 0.8462, 0.7471], ["O", "2i", 0.3798, 0.2424, 0.5367]]}}, "structure": {"cell": {"a": 5.053, "b": 8.613, "c": 8.282, "beta": 91.94}, "sites": [["Si", "4a", 0, 0.1262, 0], ["Si", "4a", 0.0026, 0.2096, 0.6257], ["O", "4a", 0.2995, 0.1562, 0.0661], ["O", "4a", 0.301, 0.2705, 0.6041], ["O", "4a", 0.4402, 0.4433, 0.0183], ["O", "4a", 0.4624, 0.328, 0.313]], "relaxed_in": "r²SCAN", "starting_structure": "a calculated one from the Materials Project"}, "ground_state": {"method": "r²SCAN", "program": "dft", "energy_above_hull_meV_per_atom": 8, "magnetic_order": "none"}, "notes_on_the_results": {"notes": ["The polarisation is given as this route's and not as the crystal's, since a path with a barrier of over 300 meV per atom doesn't show that a field could reverse the crystal.", "The shifts of the crystal's sites run from the reference to the crystal, and are measured from the mean of the O atoms. The largest shift in any direction is 1.21 Å, of Si.", "The path has a hump, 46% of the way from the crystal to the reference. It may be far smaller or absent on a better path, and another route could be easier. Without the hump, the barrier would be the reference's own height.", "The path has a gap at every point that was calculated.", "The search went on to far references, which take a large shear, or a shift of over 1.2 Å for some atom or 0.56 Å as a root mean square. Their paths' values are printed only for comparison, since a real crystal may well not switch by so long a route.", "A far one, in space group C2/m, lies 239 meV per atom above the crystal. Its unrelaxed path's barrier is 674 meV per atom, and it carries 44.7 μC/cm².", "A far one, in space group C2/c, lies 0.3 meV per atom above the crystal. Its unrelaxed path's barrier is 1058 meV per atom, and it carries 22.7 μC/cm².", "The remaining notes are on the crystal's structure and ground state.", "The crystal lies 8 meV per atom above another structure of this formula, a measured one (COD 9005017) in space group P3_221."]}, "run_times": {"this_property": ["r²SCAN relaxation, 6 runs (12 atoms): from 5 s (60 k-points, 2 steps) to 11 s (60 k-points, 14 steps) on 16 vCPUs (AMD EPYC), summing to 49 s.", "r²SCAN relaxation, 2 runs (12 atoms, 48 k-points): 5 s (2 steps) and 8 s (10 steps) on 4 vCPUs (AMD EPYC).", "r²SCAN single point (12 atoms, 196 k-points): 6 s on 16 vCPUs (AMD EPYC).", "r²SCAN single point (6 atoms, 448 k-points): 6 s on 4 vCPUs (AMD EPYC).", "r²SCAN single point with band energies, 2 runs (12 atoms, 60 k-points): 9 s (bands at 176 k-points) and 10 s (bands at 229 k-points) on 16 vCPUs (AMD EPYC).", "r²SCAN single point with band energies, 5 runs: from 4 s (6 atoms, 96 k-points, bands at 17 k-points) to 8 s (6 atoms, 96 k-points, bands at 215 k-points) on 4 vCPUs (AMD EPYC), summing to 32 s.", "r²SCAN single point with Berry-phase polarisation, 26 runs (12 atoms, 75 k-points): 13 to 35 s each on 4 vCPUs (AMD EPYC), summing to 9.5 min.", "The learned potential PET-OMat, screening of polarisation-switching paths (12 atoms, 6 paths): 30 s on 4 vCPUs (AMD EPYC).", "Together these used 63 vCPU-minutes."]}}